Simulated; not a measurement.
{"formula": "CrF3", "space_group": "R-3c", "property": "relaxed structure and ground state", "method": {"name": "vdW-DF3-opt2", "program": "VASP 6.6.1", "in_general": "The crystal is relaxed with density functional theory in VASP, a plane-wave PAW code, using vdW-DF3-opt2, a nonlocal van der Waals functional, with spin. DFT starts from a learned potential's guess (PET-MAD or PET-OMat) where that lies near the starting structure, and from the starting structure too where the guess goes far. A few collinear magnetic orders are tried wherever a moment survives, and the relaxation keeps the starting symmetry unless such an order lowers it. All this is at 0 K, for perfectly ordered crystals, without zero-point energy, spin–orbit coupling or a Hubbard U. VASP gives the energies, forces and stresses, and our own optimiser moves the atoms and the cell, with the stress corrected for the finite cutoff.", "caveats": ["This functional's exchange is a GGA's, which makes a magnetic insulator's gap far too narrow, or closes it. In our test rev-vdW-DF2 gave NiCl₂ 1.0 eV, where HSE06 gave 4.2."]}, "notes": ["This functional's exchange is a GGA's, which makes a magnetic insulator's gap far too narrow, or closes it. In our test rev-vdW-DF2 gave NiCl₂ 1.0 eV, where HSE06 gave 4.2."], "structure": {"cell": {"a": 4.904, "c": 13.295}, "sites": [["Cr", "6b", 0, 0, 0], ["F", "18e", 0.3666, 0, 0.25]], "relaxed_in": "vdW-DF3-opt2", "starting_structure": "a measured one from the Crystallography Open Database", "before_relaxation": {"space_group": "R-3c", "cell": {"a": 4.986, "c": 13.214}, "sites": [["Cr", "6b", 0, 0, 0], ["F", "18e", 0.3847, 0, 0.25]]}}, "values": {"volume_Å3_per_atom": 11.54, "density_g_per_cm3": 3.92, "formation_energy_eV_per_atom": -2.758, "band_gap_eV": 1.76, "least_direct_gap_eV": 1.79, "magnetic_order": "antiferromagnetic", "net_spin_moment_μB_per_formula_unit": 0.0, "largest_atomic_spin_moment_μB": 2.32}, "measured": ["Measured at an unlisted temperature: a = 4.986 Å and c = 13.214 Å (Acta Crystallographica B, 2004; COD 2102652). The relaxed volume is 2.7% smaller. In the measured cell, the relaxed fractional coordinates put every atom within 0.09 Å of its measured place."], "notes_on_the_results": {"notes": ["Relaxed CrF₃: space group R-3c, 8 atoms in the primitive cell, 11.54 Å³ per atom, 3.92 g/cm³", "Neighbours: Cr has 6 F at 1.91 Å [CrF₆ octahedron]. F has 2 Cr at 1.91 Å (140° apart). The shortest Cr–Cr distance is 3.60 Å.", "Formation energy: −2.758 eV per atom, from antiferromagnetic bcc Cr (space group Im-3m) and F₂ molecules.", "Magnetism: antiferromagnetic, with no net moment. Spins are opposed in all of the Cr–Cr pairs at 3.60 Å and in none at 4.90 Å. The spins form alternating (001) layers, 2.2 Å apart. The moments within atomic spheres, whose radii are about 0.4 of each atom's shortest bond and so grow with it, are Cr ±2.32 μB.", "This is the lowest state found from eight collinear starts. On the structure relaxed from parallel spins, rougher runs with fewer k-points give the states these energies in meV per Cr, by the share of Cr–Cr pairs that are opposed: this order (all at 3.58 Å and none at 4.87 Å), −1.9; 5/6 at 3.58 Å and 1/3 at 4.87 Å, −1.8; 2/3 at 3.58 Å and 2/3 at 4.87 Å, −1.6; 1/3 at 3.58 Å and 2/3 at 4.87 Å, −0.9; parallel, 0. With each relaxed and with the full k-points, this state lies 3.9 meV per Cr below parallel spins. The list leaves out further states, from +0.5 up.", "Band gap (vdW-DF3-opt2): 1.76 eV, indirect, from the zone-boundary point k = (0.5, 0, 0.5) to a point near k = (0, 0.22, 0.41). The least direct gap is 1.79 eV, at the zone-boundary point k = (0, 0.5, 1). Here k is in the reciprocal axes of the conventional cell."]}, "run_times": {"this_calculation": ["The learned potential PET-OMat, first guess at the structure, which DFT may not use (8 atoms): 12 s on 4 vCPUs (Intel Xeon).", "VASP, vdW-DF3-opt2 single point, 6 runs (8 atoms): from 26 s (4×4×4 k-mesh, spin-polarised, light settings) to 2.6 min (6×6×6 k-mesh, spin-polarised) on 16 vCPUs, summing to 6.5 min.", "VASP, vdW-DF3-opt2 single point, 6 runs (spin-polarised): from 44 s (16 atoms, 32 k-points, light settings) to 2.5 min (16 atoms, 108 k-points) on 32 vCPUs, summing to 8.4 min.", "The learned potential PET-OMat, finite-difference Hessian to precondition DFT's relaxation, 3 runs: from 9 s (8 atoms) to 13 s (16 atoms) on 4 vCPUs (AMD EPYC), summing to 34 s.", "VASP, vdW-DF3-opt2 relaxation, 2 runs (8 atoms, spin-polarised): 97 s (4×4×4 k-mesh, 3 steps) and 2.7 min (98 k-points, 4 steps) on 16 vCPUs.", "VASP, vdW-DF3-opt2 relaxation (16 atoms, 30 k-points, spin-polarised, 4 steps): 4.1 min on 32 vCPUs (Intel Xeon).", "VASP, vdW-DF3-opt2 single point with band energies (8 atoms, 6×6×6 k-mesh, bands at 223 k-points, spin-polarised): 3.3 min on 16 vCPUs (Intel Xeon).", "Together these used 10 vCPU-hours."]}}